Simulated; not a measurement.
{"material": "amorphous As₂₀In₈Se₄₆Te₂₆", "nominal_atomic_percent": {"As": 20.0, "In": 8.0, "Se": 46.0, "Te": 26.0}, "how_its_cells_were_made": "A learned potential (a NEP) cooled 6 melts of about 100 atoms (starting temperature 1200 K) at 0.7 K/ps, under 0.3 GPa, and another, PET-MAD, annealed them. VASP, in r²SCAN+rVV10 without spin, then relaxed each glass's atoms and volume at 0 K. The melts were cooled under a load, which was chosen to bring six trial glasses near their measured densities. So fast a quench leaves more disorder than a real glass has, and the composition may really crystallise or unmix.", "cell": "Number 4 of 6. One cell's values scatter about the glass's.", "atoms_in_the_cell": {"As": 20, "In": 8, "Se": 46, "Te": 26}, "structure": {"method": "A learned potential's quench, last relaxed in r²SCAN+rVV10 by our DFT code.", "cubic_cell_side_angstrom": 14.552, "positions_angstrom": {"As": [[3.01, 13.02, 0.47], [11.65, 8.27, 14.29], [14.25, 0.6, 6.92], [5.28, 1.18, 5.81], [11.4, 6.47, 9.03], [10.81, 2.68, 1.4], [2.05, 7.14, 7.6], [2.15, 3.43, 5.55], [5.6, 11.8, 2.54], [4.48, 12.81, 9.78], [6.6, 4.12, 11.76], [9.77, 9.12, 10.66], [1.03, 8.57, 0.85], [9.42, 1.88, 12.31], [12.49, 13.1, 10.38], [6.83, 4.47, 7.15], [5.08, 2.85, 3.95], [1.0, 5.97, 3.3], [7.41, 0.96, 8.6], [4.7, 6.51, 13.94]], "In": [[8.71, 2.87, 4.32], [12.45, 2.55, 4.47], [8.25, 11.64, 8.24], [7.68, 12.77, 11.5], [10.9, 2.87, 8.07], [0.23, 11.3, 13.22], [7.11, 3.86, 0.73], [4.48, 6.45, 9.97]], "Se": [[10.67, 4.09, 5.74], [2.54, 1.13, 5.42], [4.05, 13.34, 3.67], [0.32, 12.76, 9.99], [2.78, 8.52, 5.71], [7.93, 0.93, 13.92], [8.81, 4.19, 12.86], [12.72, 0.96, 11.09], [2.47, 12.53, 12.72], [12.46, 11.96, 6.73], [3.8, 8.92, 10.31], [8.37, 7.54, 5.68], [5.79, 12.82, 7.74], [12.15, 6.35, 12.89], [1.64, 6.26, 0.94], [6.19, 6.28, 1.22], [9.31, 7.71, 14.48], [9.16, 13.85, 9.43], [6.65, 1.81, 2.49], [14.55, 6.4, 6.75], [5.44, 12.89, 0.37], [6.63, 4.59, 4.65], [1.46, 3.59, 3.24], [8.58, 2.93, 9.28], [3.22, 14.49, 8.52], [5.27, 3.23, 13.47], [5.77, 6.52, 7.71], [12.4, 11.57, 12.17], [5.6, 14.3, 11.3], [9.17, 6.89, 9.91], [5.03, 2.86, 7.55], [11.96, 0.52, 7.66], [0.83, 8.73, 13.06], [13.9, 0.26, 4.4], [10.39, 1.09, 3.18], [12.95, 3.45, 2.07], [9.38, 4.5, 2.07], [11.86, 12.66, 1.09], [2.9, 0.91, 0.35], [6.33, 6.59, 12.03], [7.93, 0.92, 6.17], [11.98, 4.34, 9.92], [10.48, 10.16, 8.63], [3.45, 4.1, 10.3], [12.51, 7.03, 1.67], [4.64, 8.98, 13.84]], "Te": [[14.2, 10.12, 6.41], [7.63, 13.22, 3.49], [10.64, 10.5, 2.25], [3.4, 6.54, 4.24], [0.93, 4.28, 10.67], [8.25, 11.16, 5.29], [1.92, 12.07, 4.15], [1.12, 0.64, 9.82], [9.92, 7.61, 3.62], [6.36, 8.11, 4.19], [8.96, 13.11, 13.93], [1.48, 9.11, 9.31], [8.52, 10.11, 0.47], [0.93, 0.9, 13.29], [7.2, 10.13, 10.56], [11.8, 1.55, 13.44], [12.8, 7.75, 10.88], [12.11, 12.87, 4.39], [5.64, 10.19, 5.86], [0.66, 3.69, 13.34], [3.48, 9.56, 1.45], [14.35, 3.27, 6.83], [13.55, 8.81, 3.24], [12.15, 7.68, 5.38], [2.0, 11.63, 6.93], [14.3, 12.05, 1.36]]}}, "density": {"method": "The volume that VASP's r²SCAN+rVV10 gave after the learned potential's quench.", "known_error": "It was about 4% under the measured density in 32 chalcogenide glasses and films.", "g_per_cm3": 5.05}, "thermal_conductivity": {"method": "Calculated by the harmonic theory of Allen and Feldman, in r²SCAN+rVV10 without spin, by our plane-wave PAW DFT code. That relaxed the cell's atoms again at its volume, to 0.003 eV/Å, and found its force constants by perturbation theory, at 300 eV and Γ. They were interpolated to 4×4×4 wavevectors. The long-ranged forces of the Born charges are left out in this cell, where the filled and empty levels at that k-point, which may be a defect's, lie within 0.5 eV, and the levels there are smeared by 0.05 eV. A mode's diffusivity sums its couplings to the others by the heat flux, and we gave that sum's delta function a Gaussian's standard deviation of 0.32 meV, which is four spacings of the lower half of the modes. The modes have Bose–Einstein statistics, and the structure is frozen at every temperature. Anharmonicity, the long free paths of sound waves, any electrons' heat and a film's interfaces are left out.", "known_error": "It usually reads low, and it failed its check on changes. For about 35 chalcogenide glasses and films at room temperature, it gave a median of about 0.75 of the measured value, and 0.6 to 1.15 for eight in ten. Most bulk selenides read about 0.7, as did Ge₂Sb₂Te₅, the best-measured film, while one laboratory's films and two Te-rich glasses mostly read high. It followed the changes among bulk Ge–Ga–Se glasses, but among like tellurides it did worse than assuming none. Other temperatures are unchecked, and many such glasses soften or crystallise below 600 K.", "at_300_k_w_per_m_k": 0.147, "along_x_y_and_z_at_300_k_w_per_m_k": [0.153, 0.136, 0.152], "by_temperature_w_per_m_k": {"100 K": 0.138, "150 K": 0.143, "200 K": 0.145, "250 K": 0.146, "300 K": 0.147, "400 K": 0.148, "500 K": 0.148, "600 K": 0.148}}, "run_times": ["r²SCAN+rVV10 relaxation, perturbation theory and Allen–Feldman sums in our DFT code (100 atoms): 1,005 s on 16 vCPUs (AMD EPYC)."]}